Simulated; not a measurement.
{"formula": "AgCdInSe3", "space_group": "Cm", "property": "point defect", "of": {"defect": "N on Se's site", "site": ["Se", "2a", 0.1652, 0, 0.9042]}, "method": {"name": "r²SCAN+rVV10 supercell at one k-point, searched from several starting structures in PBEsol, corrected for its size, and set against HSE06's band edges", "program": "VASP 6.6.1, with our DFT code for the band edges and the permittivity, and pydefect 0.10.1 for the correction", "known_error": "Twenty-four acceptors' levels were 0.26 eV from measured ones on average, and mostly too deep; formation energies were 0.5 eV off for Schottky and Frenkel pairs, nearly all in halides, and a like calculation of neutral oxygen vacancies was 0.8 eV off."}, "notes": ["N₂ is taken as no richer than at 1000 K and 1 bar, and all else is at 0 K.", "Only the nearest neighbours are listed, so longer bonds may be left out.", "The remaining notes are on the crystal's structure and ground state.", "r²SCAN+rVV10 puts Cu's and Ag's filled d levels too high, so such a compound's gap is typically 0.6 to 1.1 eV too narrow, and can close."], "caution": "Some of these results are doubtful; see the notes after them.", "structure": {"cell": {"a": 14.222, "b": 4.262, "c": 6.125, "beta": 115.62}, "sites": [["Ag", "2a", 0, 0, 0], ["Cd", "2a", 0.3344, 0, 0.3319], ["In", "2a", 0.6626, 0, 0.6458], ["Se", "2a", 0.1652, 0, 0.9042], ["Se", "2a", 0.4988, 0, 0.2459], ["Se", "2a", 0.831, 0, 0.5826]], "relaxed_in": "r²SCAN+rVV10", "starting_structure": "a calculated one, made by putting other elements into a structure from the Materials Project or the Crystallography Open Database and relaxing it with the learned potential PET-OMat"}, "values": {"host_band_gap_eV": 0.74, "stable_charges": [0, -1], "transition_levels": [{"charges": "0/-1", "above_valence_band_eV": 0.04, "below_conduction_band_eV": 0.7, "kind": "shallow acceptor"}], "formation_energy_with_fermi_level_at_valence_band_top_eV": {"0": 3.62, "-1": 3.66}, "formation_energy_with_fermi_level_in_mid_gap_eV": 3.29, "growth_for_these_energies": {"favours_the_defect": "most", "chemical_potentials_from_elements_at_0_K_eV": {"N": -1.03, "Se": -0.45}, "in_equilibrium_with": ["the phases into which the crystal would decompose, in its place", "elemental Ag", "N₂ gas at 1000 K and 1 bar", "solid CdSe from the Materials Project", "solid AgInSe₂ from the Materials Project", "solid CdIn₂Se₄ from the Materials Project"]}}, "ground_state": {"method": "r²SCAN+rVV10", "program": "our DFT code", "energy_above_hull_meV_per_atom": 14, "magnetic_order": "none"}, "notes_on_the_results": {"notes": ["Charges from +1 to −1 were calculated, in a supercell of 48 atoms whose images lie 10.5 Å apart. There, at one mean-value k-point, away from Γ, VASP relaxed twelve defect structures with PBEsol, and then, with r²SCAN+rVV10, the best at each charge that the defect held. A relaxation stops, often at its first step in the second functional, once it is predicted to gain under 4 meV more in the first or 8 meV in the second, and that gain is counted. One that runs out of steps may have up to 50 meV left. The size correction (after Kumagai and Oba) uses a static permittivity of 10.0 to 11.1 by axis, from our DFT code's perturbation theory with r²SCAN. That functional gives this crystal a direct gap of only 0.22 eV, so the permittivity is a rough one, from a coarse k-mesh that avoids the points of high symmetry. Of three sites it is on the one that is lowest at a charge of −1, by 0.17 and 0.45 eV in PBEsol. Its other charges were started only there, and on another site its levels may differ.", "Aligned by the mean electrostatic potential, HSE06's valence-band top lies 0.35 eV below r²SCAN+rVV10's, and its conduction-band bottom 0.23 eV above r²SCAN+rVV10's, whose gap is 0.16 eV with the supercell's settings. Unless it is said below, a deep level stays put while those edges move, so its depth changes by that edge's shift.", "The level (0/−1) is shallow: no deeper state of its hole was found by a search that began in PBEsol, and a hydrogen-like model with a calculated band mass of 0.28 free-electron masses binds it by roughly 0.035 eV.", "At a charge of −1, it has 2 In at 2.16 Å, 1 Cd at 2.21 Å and 1 Ag at 2.23 Å, where Se had 2 In at 2.65 Å, 1 Ag at 2.66 Å and 1 Cd at 2.68 Å.", "These energies put the crystal 14 meV per atom above its competing phases of other formulas, which is within the functional's error, so it is taken as level with them, which narrows the chemical potentials' range or fixes them.", "These further numbers aren't settled. A state at a charge of 0 isn't counted, since some of the charge is in a band. If it is counted, then by r²SCAN+rVV10's own states, at +1, 0 and −1, (0/−1) lies 0.26 eV inside the valence band. A carrier in a wide orbital is counted from its band edge there, and moves with it from r²SCAN to HSE06. The energy of so spread a hole depends on the cell. At its one k-point, the perfect crystal's highest filled level lies 0.38 eV below the valence-band top.", "With the Fermi level at the valence-band top, the formation energy is 5.50 eV at a charge of +1. By these runs that charge is never stable, and in a larger cell the defect may not keep it."]}, "run_times": {"this_property": ["Our DFT code, r²SCAN single point, 2 runs (6 atoms): 9 s (60 k-points) and 12 s (243 k-points) on 4 vCPUs.", "Our DFT code, r²SCAN single point with band energies, 4 runs (6 atoms, 135 k-points): from 10 s (bands at 5 k-points) to 32 s (bands at 205 k-points) on 4 vCPUs, summing to 80 s.", "Our DFT code, HSE06 single point with band energies, 2 runs (6 atoms, 135 k-points): 2.5 min (bands at 1 k-point) and 3.6 min (bands at 5 k-points) on 16 vCPUs (AMD EPYC).", "Our DFT code, HSE06 single point (6 atoms, 135 k-points): 2.6 min on 16 vCPUs (AMD EPYC).", "Our DFT code, r²SCAN DFPT permittivity and Born charges with their ground state (6 atoms, 48 k-points): 3.6 min on 4 vCPUs (AMD EPYC).", "Our DFT code, r²SCAN DFPT Γ-point phonons with their ground state (6 atoms, 48 k-points): 4.3 min on 16 vCPUs (AMD EPYC).", "pydefect, finite-size charge corrections, 11 runs: 2 to 3 s each on 4 vCPUs, summing to 25 s.", "Its runs, timed or not, include those on the perfect crystal, and any on an element, but not those behind its hull of competing phases."]}}